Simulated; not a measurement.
{"formula": "Ag2PbGaF8", "space_group": "P2/m", "property": "band gap", "method": {"name": "HSE06, without phonons or spin–orbit coupling, but for the values that name the coupling", "program": "dft", "known_error": "We have no test on such magnets, and in our tests on 44 magnetic insulators of 3d metals HSE06 missed the measured gap by 0.7 eV on average."}, "notes": ["Whether the gap is direct is judged in the zone of the magnetic cell, which is twice as large as the crystal's primitive cell and folds its bands.", "That is with the moments along c, and is only an estimate, since a magnet's band edges may be other states in the two methods.", "The remaining notes are on the crystal's structure and ground state.", "r²SCAN can choose the wrong magnetic order, or give one to a crystal that really has none."], "caution": "The crystal's structure or ground state is in some doubt; see the notes after the results.", "values": {"band_gap_eV": 0.99, "gap_type": "indirect", "least_direct_gap_eV": 1.03, "band_gap_with_spin_orbit_eV": 0.98, "sizes_of_the_largest_moments_within_atomic_spheres_μB": {"Ag": 0.33, "F": 0.12}}, "structure": {"cell": {"a": 4.644, "b": 7.071, "c": 5.306, "beta": 96.22}, "sites": [["Ag", "2i", 0, 0.2612, 0], ["Pb", "1g", 0.5, 0, 0.5], ["Ga", "1h", 0.5, 0.5, 0.5], ["F", "2m", 0.031, 0, 0.2396], ["F", "2n", 0.1447, 0.5, 0.2766], ["F", "4o", 0.3807, 0.3028, 0.7077]], "relaxed_in": "r²SCAN", "starting_structure": "a calculated one from the Alexandria database"}, "ground_state": {"method": "r²SCAN", "program": "dft", "energy_above_hull_meV_per_atom": 55, "band_gap_eV": 0.5, "band_gap_with_spin_orbit_eV": 0.49, "magnetic_order": "antiferromagnetic", "kind_of_order_is_decided_in_this_method": false}, "notes_on_the_results": {"notes": ["The gap with spin–orbit coupling is HSE06's, less the 0.01 eV that the coupling takes from the gap in r²SCAN on this structure.", "The coupling changes the ground state's gap by at most a third, and on average narrows its direct gaps by under a third of the least one, so the bands are taken not to be inverted by it.", "The remaining notes are on the crystal's structure and ground state.", "The magnetic order is undecided, since the lowest states are too close to rank with confidence.", "The gap depends on the order: in r²SCAN and on the same k-points, another state, with a net moment of 1.0 μB per formula unit, has a gap that is 0.25 eV narrower."]}, "run_times": {"this_property": ["HSE06 single point with band energies, 2 runs (24 atoms, 24 k-points, bands at 3 k-points, spin-polarised): 72 to 76 s each on 16 vCPUs (Intel Xeon).", "PBEsol+U single point, 2 runs (24 atoms, 9 k-points, spin-polarised): 11 to 12 s each on 4 vCPUs (Intel Xeon).", "PBEsol+U search for the lowest filling of the orbitals (24 atoms, 9 k-points, spin-polarised, light settings): 28 s on 4 vCPUs (Intel Xeon).", "Together these used 43 vCPU-minutes."]}}